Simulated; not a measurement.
{"formula": "NpOF4", "space_group": "I4/m", "property": "magnetic ground state among collinear orders", "method": {"name": "r²SCAN+rVV10", "program": "dft", "known_error": "On compounds of Ce, Yb and the actinides in our tests, it told rightly whether a magnet has a net moment or is an antiferromagnet in 29 of 41, and gave moments to 30 of 43 that have no magnetic order."}, "notes": ["The moments are spins alone, and a site's is that within a sphere whose radius is about 0.4 of its atom's shortest bond.", "The values with spin–orbit coupling rest on a further run, with no atom moved and the spins started along c. All the others leave it out. A small change in an actinide's spin doesn't show that the coupling matters little.", "A partly filled 5f shell has several states in r²SCAN, and a calculation can end in one that is up to 0.1 eV per atom above the lowest, with another gap and another ranking of the magnetic orders.", "The moments on neptunium are the spins alone, without the orbital moment, which opposes the spin and is usually as large or larger. The real moments on neptunium, and their order, may be quite different, or they may vanish.", "r²SCAN puts the filled 5f levels of neptunium too high and the empty ones too low, so the real gap may be much wider than r²SCAN's, as it was by 1.5 to 2 eV in our tests of three dioxides.", "With spin–orbit coupling a gap in r²SCAN+rVV10 is usually too narrow, so it needn't be nearer the real one than the gap without."], "caution": "Some of these results are doubtful; see the notes after them.", "values": {"magnetic_order": "antiferromagnetic", "kind_of_order_is_decided_in_this_method": true, "net_moment_μB_per_formula_unit": 0.0, "site_moments_μB": {"Np": [1.01, -1.01], "F": [0.03, -0.03]}, "with_spin_orbit": {"sizes_of_spin_moments_μB": {"Np": 0.94}}, "without_it_on_the_same_k_points": {"sizes_of_spin_moments_μB": {"Np": 1.01}}, "list_of_orders": [{"order": "the ground state's order (spins opposed in all of the Np–Np pairs at 4.07 Å, half at 5.04 Å and all at 6.51 Å)", "energy_meV_per_magnetic_atom": -15.5}, {"order": "spins opposed in all of the Np–Np pairs at 4.07 Å, half at 5.04 Å and none at 6.51 Å", "energy_meV_per_magnetic_atom": -15.5}, {"order": "spins opposed in all of the Np–Np pairs at 4.07 Å, half at 5.04 Å and half at 6.51 Å", "energy_meV_per_magnetic_atom": -15.5}, {"order": "parallel spins", "energy_meV_per_magnetic_atom": 0}]}, "structure": {"cell": {"a": 6.513, "c": 4.07}, "sites": [["Np", "2a", 0, 0, 0], ["O", "2b", 0, 0, 0.5], ["F", "8h", 0.0984, 0.2907, 0]], "relaxed_in": "r²SCAN+rVV10", "starting_structure": "a calculated one from the Alexandria database"}, "ground_state": {"method": "r²SCAN+rVV10", "program": "dft", "energy_above_hull_meV_per_atom": 107}, "notes_on_the_results": {"notes": ["By their coarse meshes of k-points, the list's energies can be several meV off.", "Spins are opposed in all of the Np–Np pairs at 4.07 Å and in half at 5.04 Å. The spins form (111) layers 1.5 Å apart, two up and two down. The pairs that O bridges at over 140° are Np–O–Np at 4.07 Å (180°), all opposed.", "This is the lowest state found from 11 collinear starts. The list's distances and energies, per Np, are from rougher runs with fewer k-points, on the structure relaxed from parallel spins. With the full k-points, and relaxed only where that promised a gain, this state lies 15.5 meV per Np below parallel spins. Relaxing this order promised next to no gain, so its structure is the one to which the parallel start relaxed. The list leaves out further states, from +0.2 up."]}}